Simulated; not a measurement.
{"material": "Ca₅Au₂ on diamond(111)", "family": "contacts to diamond", "design": {"semiconductor": "diamond", "face": "(111)", "contact": "Ca5Au2", "termination": null}, "name": "Ca₅Au₂ on diamond(111)", "semiconductor": "diamond", "semiconductor_face": "(111)", "contact": "Ca5Au2", "contact_structure": "relaxed from COD 1510371", "contact_space_group": "C2/c", "spin": "none, so any magnetic order is left out", "terminating_element": null, "segregated_element": null, "method": "Periodic cells of alternating semiconductor and contact, each with two interfaces and its own orientation of the contact, which takes the strain. The learned potential PET-MAD chose each cell's endings and arrangement. Our DFT code then relaxed all but the semiconductor's middle in r²SCAN (PAW, 480 eV). A barrier joins r²SCAN's Fermi level to the bulk's HSE06 band edges through the electrostatic potential in that middle, with spin–orbit coupling in the valence edge. It and the interface energy are means of the cell's two interfaces. The interface energy is against the bulk semiconductor and the strained contact, whose strain energy is the learned potential's, at the chemical potentials given, which are in the middle of any range that is left free, and against the pure element for any added atoms. That with no reservoir has each cell at the potentials that favour it least, of those that the two crystals allow. A relaxation has settled once its forces are under 0.12 eV/Å and the next step promises under 0.03 eV, or once they are under 0.35 eV/Å and two steps have gained under 0.03 eV.", "check_against_measurements": {"summary": "This method failed its comparison with measurements on such contacts. Against published hole barriers of 38 contacts on bare or terminated diamond, it was 0.62 eV off (root mean square), and 0.31 eV too high on average. The difference between two contacts or terminations was 0.66 eV off, which ties with the 0.67 eV of predicting none. Compounds and interface energies are unchecked. That comparison came before terminated faces were made to keep their order, and a rerun of most of those cases was no better. The calculated gap is 5.30 eV, against a measured 5.47 (as quoted by Baumann and Nemanich, Journal of Applied Physics 83, 2072, 1998). So these values are this method's, and aren't known to be a real contact's.", "properties": {}}, "notes": ["every interface is clean and at 0 K; the search lets the outer 3 to 4 Å of each crystal mix, which for a reactive metal can take up most or all of the contact, as that may be only 11 Å thick", "the search is short and can miss the lowest arrangement, and the barriers have no image lowering or band bending", "the k-mesh is shifted to leave out the zone's centre, so states at a band's very edge aren't sampled; a negative barrier means that the Fermi level lies in the band, and its size is rough", "VASP supplied the band edges' small steps from the k-mesh to the true extrema, and the spin–orbit shift"], "electron_barrier_eV": 4.11, "hole_barrier_eV": 1.19, "hse06_band_gap_eV": 5.3, "interface_energy_J_per_m2": 3.39, "interface_energy_with_no_reservoir_J_per_m2": 3.65, "values_are": "means over the cells", "cells_without_a_result": 0, "barrier_standard_error_eV": 0.1, "barrier_standard_error_is": "from the 0.14 eV by which such a contact's cells usually scatter", "chemical_potentials_against_the_elements_eV": {"C": 0.0, "Ca": -0.4, "Au": -1.0}, "cells": [{"contact_face": "(001)", "contact_strains_percent": [0.2, -5.6], "area_angstrom2": 54.9, "formula": "C178Au8Ca24", "electron_barrier_eV": 4.1, "hole_barrier_eV": 1.2, "interface_energy_J_per_m2": 3.43, "rough_electron_barriers_at_the_semiconductors_upper_and_lower_faces_from_the_field_in_its_middle_eV": [4.01, 4.18], "k_mesh": [4, 4, 1], "largest_force_eV_per_angstrom": 0.146, "relaxation_settled": true, "thickest_mixed_layer_angstrom": 0.0, "contact_atoms": 32, "contact_atoms_over_3.6_angstrom_from_the_semiconductors": 22, "structure_from_the_learned_potential": {"lattice_angstrom": [[-1.259, 6.541, 0.0], [-7.553, -4.361, 0.0], [-0.094, 0.652, 36.603]], "species": ["Au", "Ca", "Ca", "Ca", "Ca", "Ca", "C", "C", "C", "C", "C", "C", "C", "C", "C", "C", "C", "C", "C", "C", "C", "C", "C", "C", "C", "C", "C", "C", "C", "C", "C", "C", "C", "C", "C", "C", "C", "C", "C", "C", "C", "C", "C", "C", "C", "C", "C", "C", "C", "C", "C", "C", "C", "C", "C", "C", "C", "C", "C", "C", "C", "C", "C", "C", "C", "C", "C", "C", "C", "C", "C", "C", "C", "C", "C", "C", "C", "C", "C", "C", "C", "C", "C", "C", "C", "C", "C", "C", "C", "C", "C", "C", "C", "C", "C", "C", "C", "C", "C", "C", "C", "C", "C", "C", "C", "C", "C", "C", "C", "C", "C", "C", "C", "C", "C", "C", "C", "C", "C", "C", "C", "C", "C", "C", "C", "C", "C", "C", "C", "C", "C", "C", "C", "C", "C", "C", "C", "C", "C", "C", "C", "C", "C", "C", "C", "C", "C", "C", "C", "C", "C", "C", "C", "C", "C", "C", "C", "C", "C", "C", "C", "C", "C", "C", "C", "C", "C", "C", "C", "C", "C", "C", "C", "C", "C", "C", "C", "C", "C", "C", "C", "C", "C", "C", "Ca", "Ca", "Ca", "Ca", "Au", "Ca", "Au", "Ca", "Ca", "Ca", "Ca", "Au", "Au", "Ca", "Ca", "Ca", "Ca", "Au", "Ca", "Ca", "Au", "Ca", "Ca", "Ca", "Ca", "Au"], "cartesian_positions_angstrom": [[-7.332, -2.954, -12.285], [-4.278, -0.899, -10.658], [-3.309, 2.388, -10.61], [-6.52, 2.103, -10.476], [-2.278, 5.901, -10.472], [-7.565, -1.443, -9.782], [-2.523, -1.452, -8.566], [-3.758, 0.74, -8.555], [-5.047, 2.918, -8.548], [-5.114, -1.469, -8.457], [-1.226, 0.78, -8.461], [-6.3, 0.663, -8.459], [-1.223, 5.026, -8.46], [-2.448, 2.919, -8.447], [-6.337, -3.635, -8.449], [-5.0, 1.471, -8.069], [-3.755, -0.711, -8.07], [-3.798, 3.648, -8.075], [-1.282, -0.734, -8.033], [-2.504, 1.459, -7.999], [-5.056, -2.918, -8.002], [-7.55, 1.399, -7.981], [-6.154, -0.655, -7.886], [-7.55, -3.09, -7.891], [-1.396, 3.716, -7.881], [-3.775, 3.639, -6.448], [-3.779, -0.724, -6.446], [-5.026, 1.451, -6.437], [-2.526, 1.443, -6.418], [-2.521, 5.808, -6.435], [-6.285, 3.625, -6.417], [-7.539, 1.453, -6.406], [-6.314, -0.739, -6.401], [-7.551, -2.887, -6.404], [-1.228, 3.624, -6.402], [-3.77, -2.179, -5.926], [-3.772, 2.187, -5.927], [-2.521, -0.007, -5.925], [-2.522, 4.359, -5.907], [-6.281, 2.175, -5.91], [-5.024, 0.004, -5.905], [-6.289, -2.183, -5.906], [-8.808, 2.164, -5.901], [-1.261, 2.178, -5.907], [-7.548, 0.001, -5.891], [-3.775, 2.185, -4.37], [-3.772, -2.179, -4.366], [-2.518, 4.363, -4.361], [-2.517, -0.006, -4.375], [-6.293, 2.182, -4.364], [-6.289, -2.186, -4.373], [0.0, -0.003, -4.358], [-7.553, 0.008, -4.361], [-1.258, 2.17, -4.373], [-5.034, -0.0, -4.363], [-5.038, -1.456, -3.858], [-6.292, 0.727, -3.85], [-2.516, -1.453, -3.847], [-3.776, 0.725, -3.86], [-5.034, 2.904, -3.853], [-1.261, 0.723, -3.851], [-2.509, 2.903, -3.857], [-6.294, -3.631, -3.852], [-7.551, -1.453, -3.86], [-1.257, 5.088, -3.849], [-5.036, -1.454, -2.313], [-6.294, 0.727, -2.313], [-2.518, -1.454, -2.313], [-3.777, 0.727, -2.313], [-5.036, 2.907, -2.313], [-1.259, 0.727, -2.313], [-2.518, 2.907, -2.313], [-6.294, -3.634, -2.313], [-7.553, -1.454, -2.313], [-1.259, 5.088, -2.313], [-3.777, -0.727, -1.799], [-5.036, 1.454, -1.799], [-1.259, -0.727, -1.799], [-2.518, 1.454, -1.799], [-3.777, 3.634, -1.799], [-7.553, -2.907, -1.799], [-1.259, 3.634, -1.799], [-5.036, -2.907, -1.799], [-6.294, -0.727, -1.799], [-7.553, 1.454, -1.799], [-3.777, -0.727, -0.257], [-5.036, 1.454, -0.257], [-1.259, -0.727, -0.257], [-2.518, 1.454, -0.257], [-3.777, 3.634, -0.257], [-7.553, -2.907, -0.257], [-1.259, 3.634, -0.257], [-5.036, -2.907, -0.257], [-6.294, -0.727, -0.257], [-7.553, 1.454, -0.257], [-2.518, 0.0, 0.257], [-3.777, 2.18, 0.257], [-7.553, -4.361, 0.257], [-1.259, 2.18, 0.257], [-2.518, 4.361, 0.257], [-6.294, -2.18, 0.257], [-7.553, 0.0, 0.257], [-3.777, -2.18, 0.257], [-5.036, 0.0, 0.257], [-6.294, 2.18, 0.257], [-2.518, 0.0, 1.799], [-3.777, 2.18, 1.799], [-7.553, -4.361, 1.799], [-1.259, 2.18, 1.799], [-2.518, 4.361, 1.799], [-6.294, -2.18, 1.799], [-7.553, 0.0, 1.799], [-3.777, -2.18, 1.799], [-5.036, 0.0, 1.799], [-6.294, 2.18, 1.799], [-1.259, 0.727, 2.313], [-2.518, 2.907, 2.313], [-6.294, -3.634, 2.313], [-7.553, -1.454, 2.313], [-1.259, 5.088, 2.313], [-5.036, -1.454, 2.313], [-6.294, 0.727, 2.313], [-2.518, -1.454, 2.313], [-3.777, 0.727, 2.313], [-5.036, 2.907, 2.313], [-1.266, 0.729, 3.85], [-2.508, 2.912, 3.856], [-6.295, -3.642, 3.851], [-7.553, -1.458, 3.856], [-1.258, 5.089, 3.858], [-5.044, -1.452, 3.858], [-6.288, 0.724, 3.854], [-2.52, -1.448, 3.85], [-3.774, 0.726, 3.854], [-5.034, 2.906, 3.848], [-3.771, 3.636, 4.361], [-5.03, 1.453, 4.364], [-6.304, -0.726, 4.365], [-6.298, 3.632, 4.357], [-2.52, 1.459, 4.366], [-3.78, -0.726, 4.359], [-1.25, 3.635, 4.372], [-7.553, -2.915, 4.368], [-1.26, -0.723, 4.369], [-7.552, 1.449, 4.368], [-5.031, 1.461, 5.898], [-6.294, 3.632, 5.896], [-3.776, 3.637, 5.903], [-2.51, 1.45, 5.91], [-6.293, -0.72, 5.908], [-3.782, -0.719, 5.904], [-7.557, -2.911, 5.923], [-2.522, 5.807, 5.92], [-7.551, 1.448, 5.916], [-1.259, 3.636, 5.931], [-6.263, 2.19, 6.401], [-5.038, 0.007, 6.404], [-5.039, 4.337, 6.404], [-3.793, 2.194, 6.403], [-6.297, -2.174, 6.4], [-2.517, 4.361, 6.421], [-7.552, -0.002, 6.431], [-0.005, -0.006, 6.428], [-2.52, -0.002, 6.427], [-1.259, 2.179, 6.426], [-6.445, 2.091, 7.891], [-3.631, 2.095, 7.89], [-3.782, -2.001, 7.911], [-2.538, 4.362, 8.003], [-6.285, -2.182, 7.994], [-5.057, 0.043, 8.025], [-1.284, 6.532, 8.033], [-2.502, 0.02, 8.044], [-1.234, 2.164, 8.043], [-7.586, -0.02, 8.098], [-5.015, -1.455, 8.376], [-6.309, 0.766, 8.401], [-7.49, 2.908, 8.416], [-2.577, 2.898, 8.457], [-3.819, 0.79, 8.47], [-3.814, 5.061, 8.471], [-7.542, -1.475, 8.508], [-1.282, 5.098, 8.534], [-1.271, 0.73, 8.546], [-4.96, 2.874, 9.832], [-7.25, -3.833, 10.487], [-1.33, 3.588, 10.487], [-3.01, -0.167, 10.575], [-5.313, -1.884, 11.743], [-6.245, 0.723, 12.82], [-1.983, 5.644, 12.937], [-4.396, 3.927, 13.602], [-6.798, -2.868, 14.144], [-2.727, 0.82, 14.683], [-1.149, 4.725, 15.621], [-5.804, 1.934, 15.515], [-0.815, 1.978, 16.782], [-5.384, -0.738, 16.828], [-3.832, 3.011, 17.524], [-7.36, 2.567, 18.15], [-2.055, -0.09, 18.702], [-4.4, -1.883, 19.477], [-8.059, -1.138, 19.519], [-5.166, 0.849, 20.576], [-8.688, 1.576, 20.724], [-3.499, 4.032, 21.554], [-5.684, -2.768, 22.083], [-1.969, 0.923, 22.611], [-7.71, 0.452, 23.29], [-4.881, 1.868, 23.401]]}, "structure_relaxed_in_r2scan": {"lattice_angstrom": [[-1.259, 6.541, 0.0], [-7.553, -4.361, 0.0], [-0.249, 0.492, 36.527]], "species": ["Au", "Ca", "Ca", "Ca", "Ca", "Ca", "C", "C", "C", "C", "C", "C", "C", "C", "C", "C", "C", "C", "C", "C", "C", "C", "C", "C", "C", "C", "C", "C", "C", "C", "C", "C", "C", "C", "C", "C", "C", "C", "C", "C", "C", "C", "C", "C", "C", "C", "C", "C", "C", "C", "C", "C", "C", "C", "C", "C", "C", "C", "C", "C", "C", "C", "C", "C", "C", "C", "C", "C", "C", "C", "C", "C", "C", "C", "C", "C", "C", "C", "C", "C", "C", "C", "C", "C", "C", "C", "C", "C", "C", "C", "C", "C", "C", "C", "C", "C", "C", "C", "C", "C", "C", "C", "C", "C", "C", "C", "C", "C", "C", "C", "C", "C", "C", "C", "C", "C", "C", "C", "C", "C", "C", "C", "C", "C", "C", "C", "C", "C", "C", "C", "C", "C", "C", "C", "C", "C", "C", "C", "C", "C", "C", "C", "C", "C", "C", "C", "C", "C", "C", "C", "C", "C", "C", "C", "C", "C", "C", "C", "C", "C", "C", "C", "C", "C", "C", "C", "C", "C", "C", "C", "C", "C", "C", "C", "C", "C", "C", "C", "C", "C", "C", "C", "C", "C", "Ca", "Ca", "Ca", "Ca", "Au", "Ca", "Au", "Ca", "Ca", "Ca", "Ca", "Au", "Au", "Ca", "Ca", "Ca", "Ca", "Au", "Ca", "Ca", "Au", "Ca", "Ca", "Ca", "Ca", "Au"], "cartesian_positions_angstrom": [[-7.122, -2.922, -12.254], [-4.245, -0.891, -10.609], [-3.358, 2.463, -10.494], [-6.496, 2.126, -10.393], [-2.233, 5.983, -10.478], [-7.561, -1.425, -9.838], [-2.519, -1.454, -8.57], [-3.76, 0.743, -8.526], [-5.044, 2.919, -8.512], [-5.105, -1.471, -8.449], [-1.24, 0.785, -8.453], [-6.31, 0.676, -8.447], [-1.22, 5.049, -8.454], [-2.449, 2.921, -8.413], [-6.331, -3.616, -8.411], [-5.017, 1.461, -8.054], [-3.763, -0.711, -8.069], [-3.79, 3.653, -8.057], [-1.27, -0.734, -8.044], [-2.506, 1.464, -7.982], [-5.048, -2.904, -7.98], [-7.551, 1.425, -7.974], [-6.169, -0.663, -7.884], [-7.561, -3.057, -7.882], [-1.379, 3.714, -7.873], [-3.778, 3.638, -6.442], [-3.774, -0.726, -6.454], [-5.035, 1.454, -6.435], [-2.522, 1.455, -6.419], [-2.516, 5.814, -6.442], [-6.29, 3.626, -6.412], [-7.547, 1.456, -6.402], [-6.311, -0.738, -6.407], [-7.554, -2.882, -6.405], [-1.231, 3.628, -6.402], [-3.777, -2.177, -5.931], [-3.778, 2.184, -5.93], [-2.517, 0.002, -5.933], [-2.527, 4.364, -5.919], [-6.287, 2.177, -5.912], [-5.02, 0.005, -5.923], [-6.29, -2.182, -5.899], [-8.812, 2.174, -5.908], [-1.261, 2.181, -5.897], [-7.548, 0.001, -5.89], [-3.78, 2.184, -4.374], [-3.774, -2.177, -4.372], [-2.52, 4.361, -4.368], [-2.517, -0.002, -4.375], [-6.29, 2.179, -4.365], [-6.292, -2.18, -4.363], [-0.002, -0.0, -4.363], [-7.551, 0.003, -4.357], [-1.26, 2.181, -4.361], [-5.031, 0.003, -4.37], [-5.033, -1.452, -3.858], [-6.29, 0.728, -3.853], [-2.519, -1.452, -3.858], [-3.773, 0.729, -3.861], [-5.035, 2.91, -3.858], [-1.26, 0.727, -3.856], [-2.52, 2.906, -3.857], [-6.291, -3.634, -3.855], [-7.552, -1.453, -3.849], [-1.261, 5.087, -3.853], [-5.036, -1.454, -2.313], [-6.294, 0.727, -2.313], [-2.518, -1.454, -2.313], [-3.777, 0.727, -2.313], [-5.036, 2.907, -2.313], [-1.259, 0.727, -2.313], [-2.518, 2.907, -2.313], [-6.294, -3.634, -2.313], [-7.553, -1.454, -2.313], [-1.259, 5.088, -2.313], [-3.777, -0.727, -1.799], [-5.036, 1.454, -1.799], [-1.259, -0.727, -1.799], [-2.518, 1.454, -1.799], [-3.777, 3.634, -1.799], [-7.553, -2.907, -1.799], [-1.259, 3.634, -1.799], [-5.036, -2.907, -1.799], [-6.294, -0.727, -1.799], [-7.553, 1.454, -1.799], [-3.777, -0.727, -0.257], [-5.036, 1.454, -0.257], [-1.259, -0.727, -0.257], [-2.518, 1.454, -0.257], [-3.777, 3.634, -0.257], [-7.553, -2.907, -0.257], [-1.259, 3.634, -0.257], [-5.036, -2.907, -0.257], [-6.294, -0.727, -0.257], [-7.553, 1.454, -0.257], [-2.518, 0.0, 0.257], [-3.777, 2.18, 0.257], [-7.553, -4.361, 0.257], [-1.259, 2.18, 0.257], [-2.518, 4.361, 0.257], [-6.294, -2.18, 0.257], [-7.553, 0.0, 0.257], [-3.777, -2.18, 0.257], [-5.036, 0.0, 0.257], [-6.294, 2.18, 0.257], [-2.518, 0.0, 1.799], [-3.777, 2.18, 1.799], [-7.553, -4.361, 1.799], [-1.259, 2.18, 1.799], [-2.518, 4.361, 1.799], [-6.294, -2.18, 1.799], [-7.553, 0.0, 1.799], [-3.777, -2.18, 1.799], [-5.036, 0.0, 1.799], [-6.294, 2.18, 1.799], [-1.259, 0.727, 2.313], [-2.518, 2.907, 2.313], [-6.294, -3.634, 2.313], [-7.553, -1.454, 2.313], [-1.259, 5.088, 2.313], [-5.036, -1.454, 2.313], [-6.294, 0.727, 2.313], [-2.518, -1.454, 2.313], [-3.777, 0.727, 2.313], [-5.036, 2.907, 2.313], [-1.258, 0.727, 3.857], [-2.518, 2.908, 3.857], [-6.294, -3.634, 3.857], [-7.552, -1.456, 3.858], [-1.26, 5.088, 3.86], [-5.035, -1.454, 3.855], [-6.294, 0.725, 3.855], [-2.517, -1.452, 3.855], [-3.776, 0.726, 3.855], [-5.036, 2.906, 3.851], [-3.777, 3.636, 4.362], [-5.034, 1.45, 4.363], [-6.296, -0.727, 4.365], [-6.294, 3.634, 4.364], [-2.517, 1.453, 4.368], [-3.774, -0.727, 4.37], [-1.256, 3.632, 4.366], [-7.555, -2.91, 4.371], [-1.26, -0.723, 4.373], [-7.554, 1.452, 4.369], [-5.034, 1.449, 5.901], [-6.291, 3.634, 5.901], [-3.777, 3.634, 5.9], [-2.51, 1.447, 5.92], [-6.295, -0.728, 5.917], [-3.776, -0.719, 5.92], [-7.55, -2.909, 5.926], [-2.518, 5.815, 5.928], [-7.555, 1.447, 5.925], [-1.257, 3.632, 5.927], [-6.264, 2.192, 6.409], [-5.039, -0.006, 6.416], [-5.035, 4.336, 6.418], [-3.798, 2.192, 6.409], [-6.29, -2.18, 6.407], [-2.517, 4.362, 6.416], [-7.551, -0.006, 6.417], [0.0, -0.002, 6.442], [-2.519, -0.001, 6.447], [-1.26, 2.178, 6.426], [-6.424, 2.097, 7.888], [-3.648, 2.106, 7.888], [-3.775, -2.022, 7.908], [-2.531, 4.355, 7.98], [-6.273, -2.183, 7.986], [-5.045, 0.026, 8.02], [-1.272, 6.525, 8.039], [-2.505, 0.017, 8.058], [-1.244, 2.168, 8.055], [-7.568, -0.014, 8.11], [-5.01, -1.459, 8.42], [-6.295, 0.758, 8.412], [-7.495, 2.911, 8.413], [-2.566, 2.905, 8.428], [-3.813, 0.779, 8.451], [-3.798, 5.046, 8.455], [-7.53, -1.476, 8.426], [-1.285, 5.079, 8.517], [-1.264, 0.729, 8.552], [-4.998, 2.828, 9.904], [-7.286, -4.07, 10.474], [-1.335, 3.441, 10.431], [-3.163, -0.283, 10.501], [-5.489, -1.953, 11.603], [-6.306, 0.526, 12.85], [-2.1, 5.52, 12.92], [-4.59, 3.948, 13.591], [-6.841, -3.009, 14.098], [-2.755, 0.873, 14.56], [-1.228, 4.634, 15.562], [-5.815, 1.848, 15.462], [-0.853, 1.94, 16.74], [-5.402, -0.794, 16.783], [-3.874, 2.908, 17.506], [-7.383, 2.524, 18.11], [-2.052, -0.175, 18.62], [-4.381, -1.929, 19.421], [-8.11, -1.133, 19.455], [-5.132, 0.768, 20.596], [-8.736, 1.531, 20.711], [-3.556, 4.116, 21.643], [-5.701, -2.855, 22.017], [-1.938, 1.018, 22.549], [-7.67, 0.375, 23.236], [-4.864, 1.787, 23.393]]}}, {"contact_face": "(001)", "contact_strains_percent": [0.2, -5.6], "area_angstrom2": 54.9, "formula": "C179Au6Ca20", "electron_barrier_eV": 4.12, "hole_barrier_eV": 1.18, "interface_energy_J_per_m2": 3.35, "rough_electron_barriers_at_the_semiconductors_upper_and_lower_faces_from_the_field_in_its_middle_eV": [4.25, 3.99], "k_mesh": [4, 4, 1], "largest_force_eV_per_angstrom": 0.277, "relaxation_settled": true, "thickest_mixed_layer_angstrom": 0.0, "contact_atoms": 26, "contact_atoms_over_3.6_angstrom_from_the_semiconductors": 16, "structure_from_the_learned_potential": {"lattice_angstrom": [[-1.259, 6.541, 0.0], [-7.553, -4.361, 0.0], [-0.184, -3.283, 33.246]], "species": ["Au", "Ca", "Ca", "Ca", "Ca", "Ca", "C", "C", "C", "C", "C", "C", "C", "C", "C", "C", "C", "C", "C", "C", "C", "C", "C", "C", "C", "C", "C", "C", "C", "C", "C", "C", "C", "C", "C", "C", "C", "C", "C", "C", "C", "C", "C", "C", "C", "C", "C", "C", "C", "C", "C", "C", "C", "C", "C", "C", "C", "C", "C", "C", "C", "C", "C", "C", "C", "C", "C", "C", "C", "C", "C", "C", "C", "C", "C", "C", "C", "C", "C", "C", "C", "C", "C", "C", "C", "C", "C", "C", "C", "C", "C", "C", "C", "C", "C", "C", "C", "C", "C", "C", "C", "C", "C", "C", "C", "C", "C", "C", "C", "C", "C", "C", "C", "C", "C", "C", "C", "C", "C", "C", "C", "C", "C", "C", "C", "C", "C", "C", "C", "C", "C", "C", "C", "C", "C", "C", "C", "C", "C", "C", "C", "C", "C", "C", "C", "C", "C", "C", "C", "C", "C", "C", "C", "C", "C", "C", "C", "C", "C", "C", "C", "C", "C", "C", "C", "C", "C", "C", "C", "C", "C", "C", "C", "C", "C", "C", "C", "C", "C", "C", "C", "C", "C", "C", "C", "Ca", "Ca", "Ca", "Ca", "Ca", "Au", "Au", "Ca", "Ca", "Ca", "Ca", "Au", "Ca", "Ca", "Au", "Ca", "Ca", "Ca", "Ca", "Au"], "cartesian_positions_angstrom": [[-4.996, 4.16, -12.456], [-1.273, 3.0, -10.568], [-7.639, 1.838, -10.594], [-5.728, -1.032, -10.55], [-2.328, -0.421, -10.45], [-4.233, 2.353, -10.305], [-1.269, 5.087, -8.553], [-6.28, 0.735, -8.535], [-1.25, 0.746, -8.522], [-7.528, -1.448, -8.516], [-2.537, 2.901, -8.497], [-3.78, 0.703, -8.494], [-6.283, -3.606, -8.471], [-3.789, 5.059, -8.427], [-5.017, -1.463, -8.398], [-5.061, 2.918, -8.348], [-7.547, 1.459, -8.056], [-1.257, 3.64, -8.052], [-7.545, -2.901, -8.049], [-1.258, -0.728, -8.054], [-2.516, 1.451, -8.034], [-6.287, -0.721, -8.025], [-5.038, 1.447, -8.009], [-3.776, -0.74, -8.002], [-3.782, 3.63, -7.991], [-5.042, -2.901, -7.994], [-7.549, 1.451, -6.437], [-1.259, 3.642, -6.44], [-7.562, -2.906, -6.427], [-2.513, 5.816, -6.428], [-2.512, 1.448, -6.417], [-6.296, -0.72, -6.416], [-5.032, 1.447, -6.405], [-3.773, 3.623, -6.391], [-3.769, -0.722, -6.389], [-5.046, -2.901, -6.377], [-1.259, 2.189, -5.93], [-7.549, -4.362, -5.933], [-2.517, 4.362, -5.921], [-2.511, -0.0, -5.915], [-7.554, 0.001, -5.927], [-6.309, -2.18, -5.915], [-6.294, 2.181, -5.916], [-3.769, 2.172, -5.907], [-5.036, -0.001, -5.91], [-3.776, -2.181, -5.902], [-1.258, 2.181, -4.375], [-2.511, 4.365, -4.367], [-6.3, -2.178, -4.366], [-8.81, 2.184, -4.374], [-3.773, 2.177, -4.361], [-6.296, 2.174, -4.366], [-2.51, -0.001, -4.365], [-5.033, -0.004, -4.363], [-7.552, 0.0, -4.368], [-5.036, 4.364, -4.361], [-5.04, -1.455, -3.851], [-6.291, 0.722, -3.855], [-2.516, -1.455, -3.855], [-3.774, 0.723, -3.853], [-5.036, 2.907, -3.857], [-1.255, 0.728, -3.858], [-2.513, 2.908, -3.859], [-6.294, -3.635, -3.857], [-7.556, -1.454, -3.856], [-1.254, 5.093, -3.858], [-5.036, -1.454, -2.313], [-6.294, 0.727, -2.313], [-2.518, -1.454, -2.313], [-3.777, 0.727, -2.313], [-5.036, 2.907, -2.313], [-1.259, 0.727, -2.313], [-2.518, 2.907, -2.313], [-6.294, -3.634, -2.313], [-7.553, -1.454, -2.313], [-1.259, 5.088, -2.313], [-3.777, -0.727, -1.799], [-5.036, 1.454, -1.799], [-1.259, -0.727, -1.799], [-2.518, 1.454, -1.799], [-3.777, 3.634, -1.799], [-7.553, -2.907, -1.799], [-1.259, 3.634, -1.799], [-5.036, -2.907, -1.799], [-6.294, -0.727, -1.799], [-7.553, 1.454, -1.799], [-3.777, -0.727, -0.257], [-5.036, 1.454, -0.257], [-1.259, -0.727, -0.257], [-2.518, 1.454, -0.257], [-3.777, 3.634, -0.257], [-7.553, -2.907, -0.257], [-1.259, 3.634, -0.257], [-5.036, -2.907, -0.257], [-6.294, -0.727, -0.257], [-7.553, 1.454, -0.257], [-2.518, 0.0, 0.257], [-3.777, 2.18, 0.257], [-7.553, -4.361, 0.257], [-1.259, 2.18, 0.257], [-2.518, 4.361, 0.257], [-6.294, -2.18, 0.257], [-7.553, 0.0, 0.257], [-3.777, -2.18, 0.257], [-5.036, 0.0, 0.257], [-6.294, 2.18, 0.257], [-2.518, 0.0, 1.799], [-3.777, 2.18, 1.799], [-7.553, -4.361, 1.799], [-1.259, 2.18, 1.799], [-2.518, 4.361, 1.799], [-6.294, -2.18, 1.799], [-7.553, 0.0, 1.799], [-3.777, -2.18, 1.799], [-5.036, 0.0, 1.799], [-6.294, 2.18, 1.799], [-1.259, 0.727, 2.313], [-2.518, 2.907, 2.313], [-6.294, -3.634, 2.313], [-7.553, -1.454, 2.313], [-1.259, 5.088, 2.313], [-5.036, -1.454, 2.313], [-6.294, 0.727, 2.313], [-2.518, -1.454, 2.313], [-3.777, 0.727, 2.313], [-5.036, 2.907, 2.313], [-1.257, 0.731, 3.857], [-2.514, 2.906, 3.857], [-6.29, -3.635, 3.853], [-7.555, -1.457, 3.853], [-1.258, 5.094, 3.856], [-5.034, -1.457, 3.854], [-6.289, 0.729, 3.846], [-2.515, -1.458, 3.857], [-3.78, 0.725, 3.858], [-5.035, 2.906, 3.855], [-7.549, 1.454, 4.368], [-6.294, -0.727, 4.358], [-5.03, -2.908, 4.369], [-5.032, 1.454, 4.373], [-7.55, -2.908, 4.372], [-3.774, 3.631, 4.37], [-2.519, 1.45, 4.371], [-1.259, 3.639, 4.363], [-2.52, 5.817, 4.369], [-3.774, -0.73, 4.37], [-7.554, 1.459, 5.904], [-6.292, -0.735, 5.892], [-5.035, -2.902, 5.909], [-5.028, 1.448, 5.911], [-7.564, -2.901, 5.916], [-1.268, 3.636, 5.906], [-3.766, -0.734, 5.917], [-3.774, 3.638, 5.927], [-2.513, 1.446, 5.926], [-1.259, -0.733, 5.924], [-7.525, 0.013, 6.396], [-6.298, -2.187, 6.409], [-6.287, 2.153, 6.41], [-0.006, 0.012, 6.415], [-5.06, -0.001, 6.407], [-3.764, 2.182, 6.416], [-1.266, 2.189, 6.43], [-2.518, 4.358, 6.447], [-2.512, -0.009, 6.442], [-3.775, -2.18, 6.443], [-7.693, -0.065, 7.876], [-6.292, 2.342, 7.899], [-4.913, -0.083, 7.893], [-6.302, -2.131, 7.981], [-8.795, 2.181, 7.993], [-3.794, 2.165, 7.995], [-1.292, 2.166, 8.044], [-2.544, 4.342, 8.059], [-2.496, -0.02, 8.059], [-3.76, -2.176, 8.062], [-7.55, -1.381, 8.44], [-7.509, 2.894, 8.439], [-1.188, 5.099, 8.443], [-3.853, 0.706, 8.446], [-5.074, -1.398, 8.484], [-5.068, 2.848, 8.48], [-1.25, 0.714, 8.527], [-2.536, 2.89, 8.54], [-2.522, -1.458, 8.579], [-6.258, 0.696, 9.84], [-7.376, -2.793, 10.358], [-2.068, 4.554, 10.576], [-2.912, 1.18, 10.531], [-4.09, -2.348, 10.617], [-7.491, 1.889, 12.275], [-4.166, 0.722, 13.352], [-6.81, -0.798, 13.435], [-1.153, -0.094, 13.885], [-6.207, 2.579, 14.751], [-2.764, 2.999, 14.901], [-8.081, 0.476, 15.876], [-4.196, -0.342, 16.128], [-7.431, -2.264, 17.065], [-4.698, 3.392, 17.225], [-2.504, 5.274, 18.11], [-6.655, 1.374, 18.388], [-2.872, 1.821, 19.277], [-4.724, -1.944, 19.666], [0.064, 0.935, 19.91]]}, "structure_relaxed_in_r2scan": {"lattice_angstrom": [[-1.259, 6.541, 0.0], [-7.553, -4.361, 0.0], [0.064, -3.213, 33.091]], "species": ["Au", "Ca", "Ca", "Ca", "Ca", "Ca", "C", "C", "C", "C", "C", "C", "C", "C", "C", "C", "C", "C", "C", "C", "C", "C", "C", "C", "C", "C", "C", "C", "C", "C", "C", "C", "C", "C", "C", "C", "C", "C", "C", "C", "C", "C", "C", "C", "C", "C", "C", "C", "C", "C", "C", "C", "C", "C", "C", "C", "C", "C", "C", "C", "C", "C", "C", "C", "C", "C", "C", "C", "C", "C", "C", "C", "C", "C", "C", "C", "C", "C", "C", "C", "C", "C", "C", "C", "C", "C", "C", "C", "C", "C", "C", "C", "C", "C", "C", "C", "C", "C", "C", "C", "C", "C", "C", "C", "C", "C", "C", "C", "C", "C", "C", "C", "C", "C", "C", "C", "C", "C", "C", "C", "C", "C", "C", "C", "C", "C", "C", "C", "C", "C", "C", "C", "C", "C", "C", "C", "C", "C", "C", "C", "C", "C", "C", "C", "C", "C", "C", "C", "C", "C", "C", "C", "C", "C", "C", "C", "C", "C", "C", "C", "C", "C", "C", "C", "C", "C", "C", "C", "C", "C", "C", "C", "C", "C", "C", "C", "C", "C", "C", "C", "C", "C", "C", "C", "C", "Ca", "Ca", "Ca", "Ca", "Ca", "Au", "Au", "Ca", "Ca", "Ca", "Ca", "Au", "Ca", "Ca", "Au", "Ca", "Ca", "Ca", "Ca", "Au"], "cartesian_positions_angstrom": [[-5.05, 4.102, -12.325], [-1.244, 2.993, -10.559], [-7.648, 1.888, -10.603], [-5.682, -0.999, -10.482], [-2.212, -0.504, -10.448], [-4.213, 2.276, -10.272], [-1.266, 5.084, -8.554], [-6.285, 0.739, -8.523], [-1.248, 0.741, -8.5], [-7.533, -1.444, -8.502], [-2.535, 2.908, -8.479], [-3.78, 0.706, -8.472], [-6.289, -3.604, -8.454], [-3.792, 5.062, -8.385], [-5.022, -1.455, -8.322], [-5.062, 2.924, -8.329], [-7.554, 1.459, -8.065], [-1.257, 3.646, -8.052], [-7.548, -2.897, -8.037], [-1.254, -0.728, -8.055], [-2.515, 1.448, -8.03], [-6.294, -0.714, -8.032], [-5.043, 1.449, -8.002], [-3.777, -0.727, -7.984], [-3.781, 3.628, -7.981], [-5.048, -2.899, -7.995], [-7.559, 1.457, -6.444], [-1.259, 3.634, -6.444], [-7.552, -2.904, -6.431], [-2.52, 5.82, -6.427], [-2.519, 1.454, -6.425], [-6.292, -0.716, -6.41], [-5.034, 1.45, -6.406], [-3.772, 3.623, -6.39], [-3.769, -0.722, -6.382], [-5.042, -2.901, -6.38], [-1.257, 2.18, -5.935], [-7.555, -4.356, -5.937], [-2.513, 4.362, -5.927], [-2.513, 0.006, -5.914], [-7.558, 0.003, -5.938], [-6.3, -2.174, -5.917], [-6.299, 2.182, -5.919], [-3.774, 2.174, -5.907], [-5.032, -0.001, -5.907], [-3.773, -2.18, -5.9], [-1.258, 2.184, -4.375], [-2.516, 4.362, -4.369], [-6.299, -2.175, -4.364], [-8.815, 2.18, -4.376], [-3.773, 2.179, -4.362], [-6.301, 2.179, -4.366], [-2.515, 0.0, -4.364], [-5.036, 0.002, -4.358], [-7.554, 0.004, -4.374], [-5.035, 4.361, -4.356], [-5.038, -1.453, -3.852], [-6.297, 0.727, -3.857], [-2.514, -1.453, -3.856], [-3.775, 0.727, -3.853], [-5.037, 2.903, -3.854], [-1.26, 0.728, -3.859], [-2.516, 2.909, -3.857], [-6.299, -3.632, -3.86], [-7.555, -1.447, -3.861], [-1.259, 5.087, -3.863], [-5.036, -1.454, -2.313], [-6.294, 0.727, -2.313], [-2.518, -1.454, -2.313], [-3.777, 0.727, -2.313], [-5.036, 2.907, -2.313], [-1.259, 0.727, -2.313], [-2.518, 2.907, -2.313], [-6.294, -3.634, -2.313], [-7.553, -1.454, -2.313], [-1.259, 5.088, -2.313], [-3.777, -0.727, -1.799], [-5.036, 1.454, -1.799], [-1.259, -0.727, -1.799], [-2.518, 1.454, -1.799], [-3.777, 3.634, -1.799], [-7.553, -2.907, -1.799], [-1.259, 3.634, -1.799], [-5.036, -2.907, -1.799], [-6.294, -0.727, -1.799], [-7.553, 1.454, -1.799], [-3.777, -0.727, -0.257], [-5.036, 1.454, -0.257], [-1.259, -0.727, -0.257], [-2.518, 1.454, -0.257], [-3.777, 3.634, -0.257], [-7.553, -2.907, -0.257], [-1.259, 3.634, -0.257], [-5.036, -2.907, -0.257], [-6.294, -0.727, -0.257], [-7.553, 1.454, -0.257], [-2.518, 0.0, 0.257], [-3.777, 2.18, 0.257], [-7.553, -4.361, 0.257], [-1.259, 2.18, 0.257], [-2.518, 4.361, 0.257], [-6.294, -2.18, 0.257], [-7.553, 0.0, 0.257], [-3.777, -2.18, 0.257], [-5.036, 0.0, 0.257], [-6.294, 2.18, 0.257], [-2.518, 0.0, 1.799], [-3.777, 2.18, 1.799], [-7.553, -4.361, 1.799], [-1.259, 2.18, 1.799], [-2.518, 4.361, 1.799], [-6.294, -2.18, 1.799], [-7.553, 0.0, 1.799], [-3.777, -2.18, 1.799], [-5.036, 0.0, 1.799], [-6.294, 2.18, 1.799], [-1.259, 0.727, 2.313], [-2.518, 2.907, 2.313], [-6.294, -3.634, 2.313], [-7.553, -1.454, 2.313], [-1.259, 5.088, 2.313], [-5.036, -1.454, 2.313], [-6.294, 0.727, 2.313], [-2.518, -1.454, 2.313], [-3.777, 0.727, 2.313], [-5.036, 2.907, 2.313], [-1.265, 0.728, 3.859], [-2.525, 2.901, 3.859], [-6.294, -3.634, 3.853], [-7.562, -1.454, 3.853], [-1.264, 5.088, 3.858], [-5.034, -1.448, 3.854], [-6.294, 0.729, 3.852], [-2.517, -1.456, 3.861], [-3.776, 0.724, 3.858], [-5.034, 2.908, 3.854], [-7.555, 1.454, 4.355], [-6.299, -0.728, 4.356], [-5.033, -2.904, 4.368], [-5.032, 1.454, 4.363], [-7.557, -2.908, 4.364], [-3.778, 3.635, 4.378], [-2.52, 1.45, 4.374], [-1.271, 3.634, 4.373], [-2.522, 5.815, 4.374], [-3.774, -0.729, 4.373], [-7.562, 1.454, 5.892], [-6.299, -0.728, 5.888], [-5.031, -2.898, 5.914], [-5.036, 1.448, 5.901], [-7.561, -2.899, 5.911], [-1.274, 3.634, 5.924], [-3.772, -0.735, 5.924], [-3.78, 3.628, 5.935], [-2.518, 1.445, 5.93], [-1.26, -0.723, 5.932], [-7.533, 0.011, 6.402], [-6.296, -2.183, 6.405], [-6.296, 2.156, 6.404], [-0.004, 0.013, 6.409], [-5.064, 0.001, 6.412], [-3.776, 2.175, 6.424], [-1.263, 2.186, 6.429], [-2.525, 4.365, 6.449], [-2.525, -0.009, 6.447], [-3.778, -2.182, 6.45], [-7.672, -0.057, 7.88], [-6.286, 2.329, 7.886], [-4.928, -0.081, 7.889], [-6.295, -2.146, 7.974], [-8.81, 2.178, 7.978], [-3.794, 2.172, 7.989], [-1.284, 2.168, 8.04], [-2.535, 4.346, 8.067], [-2.52, -0.024, 8.062], [-3.774, -2.178, 8.065], [-7.546, -1.395, 8.428], [-7.52, 2.887, 8.411], [-1.194, 5.102, 8.427], [-3.859, 0.717, 8.427], [-5.079, -1.414, 8.487], [-5.061, 2.846, 8.485], [-1.262, 0.712, 8.507], [-2.536, 2.888, 8.531], [-2.526, -1.459, 8.585], [-6.264, 0.72, 9.886], [-7.371, -2.801, 10.314], [-2.068, 4.561, 10.548], [-2.914, 1.132, 10.482], [-4.101, -2.381, 10.591], [-7.546, 1.911, 12.248], [-4.016, 0.658, 13.332], [-6.748, -0.763, 13.402], [-1.07, -0.067, 13.946], [-6.125, 2.567, 14.65], [-2.723, 3.053, 14.92], [-7.984, 0.462, 15.899], [-4.153, -0.333, 16.095], [-7.343, -2.296, 17.026], [-4.698, 3.431, 17.189], [-2.435, 5.255, 18.159], [-6.608, 1.352, 18.456], [-2.829, 1.822, 19.116], [-4.706, -1.902, 19.59], [0.093, 1.039, 19.874]]}}], "notes_on_the_results": {"notes": ["the search could add or remove atoms at the chemical potentials given, as if from a reservoir, and the interface energy includes what that gained; had the two crystals been their only source, with pure elements left over, the same cells would give 3.65 J/m², or less if those elements reacted in turn"]}, "run_times": ["structure search with the learned potential PET-MAD, 2 runs (205 to 210 atoms): 1,387 to 1,407 s each on 16 vCPUs (AMD EPYC).", "r²SCAN relaxation in our DFT code, 2 runs (205 to 210 atoms): 219 to 414 s each on 16 vCPUs (Intel Xeon).", "r²SCAN single point in our DFT code (210 atoms): 476 s on 16 vCPUs (Intel Xeon).", "r²SCAN single point in our DFT code (205 atoms): 124 s on 16 vCPUs (AMD EPYC)."]}